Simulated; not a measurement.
{"formula": "Li2CeSe3", "space_group": "C2/m", "property": "refractive index and optical absorption", "method": {"name": "r²SCAN by independent particles, moved to HSE06's gap, without excitons, local fields, phonons or spin–orbit coupling", "program": "dft", "known_error": "In our tests on 54 crystals with direct gaps over 1.2 eV, it missed the refractive index measured below the gap by 3% on average, while Abbe numbers were about a quarter too high, and absorption near the edge was often only half the measured."}, "notes": ["r²SCAN misplaces the f levels of Ce, so the transitions from or to them are unreliable.", "The onsets share the error of HSE06's gap. In our three tests on gaps that end in an empty f level, HSE06 without spin–orbit coupling lay 0 to 1.1 eV above the measured optical gap.", "Coordinates of k are in the reciprocal axes of the conventional cell.", "The remaining notes are on the crystal's structure and ground state.", "r²SCAN leaves the 4f electron of trivalent Ce at the Fermi level, which can make an insulator a metal. A partly filled 4f shell has several states in r²SCAN, and a calculation can end in one that is up to 0.1 eV per atom above the lowest."], "caution": "Some of these results are doubtful; see the notes after them.", "values": {"refractive_index_at_long_wavelengths": 2.72, "electronic_permittivity": 7.38, "refractive_index_at_589_nm": 3.9, "refractive_index_at_589_nm_by_polarisation": {"perpendicular to the ab plane": 3.59, "along a": 4.03, "along b": 4.05}, "birefringence_at_long_wavelengths": 0.121, "birefringence_at_589_nm": 0.463, "abbe_number": null, "onset_of_direct_absorption_at_1_per_μm_eV": 1.97, "onset_above_band_gap_eV": 0.16, "onset_of_direct_absorption_at_10_per_μm_eV": 2.09, "direct_absorption_at_589_nm_per_μm": 12, "efficiency_of_an_ideal_solar_cell_0.5_μm_thick_by_direct_absorption_percent": 21.4}, "structure": {"cell": {"a": 7.08, "b": 12.25, "c": 6.821, "beta": 110.32}, "sites": [["Li", "2a", 0, 0, 0], ["Li", "2d", 0, 0.5, 0.5], ["Li", "4g", 0, 0.3323, 0], ["Ce", "4h", 0, 0.1666, 0.5], ["Se", "4i", 0.2456, 0, 0.7547], ["Se", "8j", 0.2476, 0.1689, 0.2499]], "relaxed_in": "r²SCAN", "starting_structure": "a calculated one from the Alexandria database"}, "ground_state": {"method": "r²SCAN", "program": "dft", "energy_above_hull_meV_per_atom": 33, "magnetic_order": "none"}, "notes_on_the_results": {"notes": ["Every transition is moved up by 0.78 eV, which makes the least direct gap 1.90 eV, as in HSE06. The band gap in HSE06 is 1.82 eV, and without phonons nothing is absorbed between the two.", "The transition across r²SCAN's least direct gap, at the zone-boundary point k = (0, 1, 0), is forbidden or nearly so: its Kane energy 2|p|²/m is under 0.01 eV. The first transition at that point whose mean Kane energy is 1 eV or more lies 2.46 eV higher.", "The polarisations' onsets lie close together: their spread, from where one reaches 1 per μm to where all do, is 0.05 eV.", "Up to 9 eV, the mean ε₂, smoothed by 0.1 eV, has peaks of 7.8 at 2.5 eV, 6.3 at 5.0 eV and 9.7 at 7.5 eV.", "Light of 589 nm lies above the direct gap, so the index there is the real part of a complex one, which we haven't tested and which can change fast with the wavelength. The mean index doesn't rise from 656 nm to 486, where it is 3.32 and 3.13, so it has no Abbe number.", "Sunlight (AM1.5G) offers 19.2 mA/cm² above the band gap of 1.82 eV, of which a film 500 nm thick on a mirror, with no reflection at its front, absorbs 15.4 by direct transitions. With only the radiative loss of a perfect absorber with that gap, a film's efficiency would be 21.4%.", "Spin–orbit coupling, which is left out, narrows the band gap by 0.08 eV, and may move the onsets by as much.", "The remaining notes are on the crystal's structure and ground state.", "At its size, the gap in r²SCAN is typically 20 to 40% too narrow, by our tests, and can be under half the real one.", "Its Ce comes out tetravalent, with no moment, which is doubtful in a compound without N, O, F or Cl: in our tests Ce was trivalent in all 30 such compounds that had a gap and a measured structure, though most of their formulas ask for that. So the real crystal, if it exists, may have moments on Ce, and then a narrower gap or none, whatever the method's usual error."]}, "run_times": {"this_property": ["HSE06 single point with band energies (12 atoms, 4×4×4 k-mesh, bands at 3 k-points): 83 s on 16 vCPUs (AMD EPYC).", "r²SCAN single point with independent-particle optics (12 atoms, 4×4×4 k-mesh, 142 bands, k·p interpolation between the k-points): 1.9 min on 4 vCPUs (Intel Xeon).", "r²SCAN single point with independent-particle optics (12 atoms, 4×4×4 k-mesh, 1 k-point for the optics, 42 empty bands): 56 s on 4 vCPUs (Intel Xeon).", "Together these used 33 vCPU-minutes."]}}